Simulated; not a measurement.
{"formula": "CdZnSe2", "space_group": "Cm", "property": "surface energy and band edges", "of": {"face": "(3 0 -1)", "terminations": ["Cd2Zn2Se3, with Se at 0.14 Å beneath it as cut", "Se, with Cd2Zn2Se3 at 0.14 Å beneath it as cut"]}, "method": {"name": "r²SCAN+rVV10 on a slab, with HSE06 for the band edges that are marked so", "program": "dft", "known_error": "In our tests on ten faces, ionisation energies were on average 0.4 eV off in HSE06 and 0.8 in r²SCAN, and up to 1.1 and 1.7 too low (MgO), and seven faces' affinities 0.3 and 0.4 eV off on average, and up to 0.9 and 1.2; the surface energy is untested."}, "notes": ["The cut breaks 4.1 Cd–Se (2.63 to 2.64 Å) and 4.1 Zn–Se (2.44 to 2.45 Å) bonds per nm², for the two new faces together.", "The slab's two sides differ, so its energy and stress are their means, and any pair of numbers is in the order of the terminations.", "The slab is bare and stoichiometric. A learned potential (PET-OMat) chose its cut and starting positions, from which r²SCAN+rVV10 relaxed it, with its middle held. A reconstruction may have been missed.", "The remaining notes are on the crystal's structure and ground state.", "The gap in r²SCAN+rVV10 is typically 20 to 30% too narrow, by our tests."], "structure": {"cell": {"a": 13.726, "b": 4.123, "c": 7.23, "beta": 99.62}, "sites": [["Cd", "2a", 0, 0, 0], ["Cd", "2a", 0.2438, 0, 0.7335], ["Zn", "2a", 0.4926, 0, 0.484], ["Zn", "2a", 0.7485, 0, 0.2447], ["Se", "2a", 0.1949, 0, 0.0709], ["Se", "2a", 0.4381, 0, 0.7878], ["Se", "2a", 0.6731, 0, 0.5285], ["Se", "2a", 0.9295, 0, 0.3179]], "relaxed_in": "r²SCAN+rVV10", "starting_structure": "a calculated one from the Alexandria database", "slab": {"atoms": 64, "thickness_A": 16.5, "surface_cell": {"a": 4.12, "b": 23.65, "gamma": 90.0}}}, "values": {"mean_surface_energy_J_per_m2": 0.52, "ionisation_energy_eV": [5.94, 5.89], "electron_affinity_eV": [4.64, 4.58], "ionisation_energy_hse06_eV": [6.24, 6.19], "electron_affinity_hse06_eV": [4.39, 4.34], "mean_tensile_surface_stress_averaged_over_directions_N_per_m": 0.3, "outer_atoms_move_out_from_slab_middle_A": [{"Se": 0.2, "Cd": -0.49, "Zn": -0.5}, {"Se": 0.12}]}, "ground_state": {"method": "r²SCAN+rVV10", "program": "dft", "energy_above_hull_meV_per_atom": 10, "magnetic_order": "none"}, "notes_on_the_results": {"notes": ["The remaining notes are on the crystal's structure and ground state.", "Another structure of this formula, one built by analogy in space group I-42d, lies 5 meV per atom below the crystal."]}, "run_times": {"this_property": ["The learned potential PET-OMat, first guess at the structure, which DFT may not use (8 atoms): 10 s on 4 vCPUs (AMD EPYC).", "The learned potential PET-OMat, screening and relaxations of candidate slabs, 3 runs (at most 128 atoms): from 37 s (1 face) to 3.1 min (15 faces) on 16 vCPUs (AMD EPYC), summing to 4.3 min.", "r²SCAN+rVV10 relaxation in a fixed cell, 6 runs (cell with vacuum): from 36 s (40 atoms, 4 k-points, 4 steps) to 2.2 min (64 atoms, 6 k-points, 4 steps) on 16 vCPUs (AMD EPYC), summing to 8.0 min.", "r²SCAN+rVV10 single point, 10 runs (cell with vacuum): from 14 s (40 atoms, 2 k-points) to 1.9 min (64 atoms, 6 k-points) on 16 vCPUs (AMD EPYC), summing to 8.3 min.", "r²SCAN+rVV10 single point, 4 runs: from 16 s (8 atoms, 72 k-points) to 45 s (40 atoms, 2 k-points, cell with vacuum) on 4 vCPUs (AMD EPYC), summing to 98 s.", "r²SCAN+rVV10 single point with band energies, 3 runs (64 atoms, cell with vacuum): from 2.2 min (5 k-points, bands at 15 k-points) to 3.6 min (6 k-points, bands at 17 k-points) on 16 vCPUs (AMD EPYC), summing to 8.9 min.", "r²SCAN+rVV10 single point with band energies, 2 runs (8 atoms, bands at 1 k-point): 11 s (36 k-points) and 15 s (80 k-points) on 4 vCPUs (AMD EPYC).", "HSE06 single point (8 atoms, 80 k-points): 26 s on 16 vCPUs (AMD EPYC).", "HSE06 single point, 3 runs (40 atoms, cell with vacuum): from 9.7 min (2 k-points) to 27 min (3 k-points) on 16 vCPUs (AMD EPYC), summing to 48 min.", "Together these used 21 vCPU-hours.", "These runs were for 3 cuts of its faces together."]}}